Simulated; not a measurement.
{"formula": "TaV5Pt2", "space_group": "P-4m2", "property": "plasma frequency and Fermi velocity", "method": {"name": "r²SCAN", "program": "The DFT code and BoltzTraP2 26.3.1", "known_error": "In our tests on 28 metals, its plasma frequencies missed the measured ones by 13% in the median and were mostly too high, most of all in the magnets Fe and FeSn, at 1.7 and 2.6 times the measured."}, "notes": ["BoltzTraP2 interpolated the bands from 1272 irreducible k-points. The sums over the Fermi surface are at 300 K, without spin–orbit coupling, averaged over magnetic domains. The plasma frequency is Drude's, unscreened. All electrons are taken to have one mean free path λ, which isn't calculated. Correlations that make electrons heavier are left out.", "These are the figures of the magnetic order that is given, and can change much with that order.", "The remaining notes are on the crystal's structure and ground state.", "r²SCAN can give a metal moments that are too large, or that the real one lacks, and can choose the wrong order."], "structure": {"cell": {"a": 4.854, "c": 4.917}, "sites": [["Ta", "1a", 0, 0, 0], ["V", "1d", 0, 0, 0.5], ["V", "4k", 0.2489, 0.5, 0.2565], ["Pt", "2g", 0, 0.5, 0.7475]], "relaxed_in": "r²SCAN", "starting_structure": "a calculated one from the Open Quantum Materials Database"}, "values": {"plasma_frequency_eV": 2.56, "rms_fermi_velocity_1e5_m_per_s": 2.02, "resistivity_times_mean_free_path_1e-16_ohm_m2": 16.5, "lowest_plasma_frequency_eV": 2.45, "highest_plasma_frequency_eV": 2.75, "resistivity_times_mean_free_path_along_best_axis_1e-16_ohm_m2": 14.3, "resistivity_times_mean_free_path_along_worst_axis_1e-16_ohm_m2": 17.8}, "ground_state": {"method": "r²SCAN", "program": "dft", "energy_above_hull_meV_per_atom": 10, "magnetic_order": "antiferromagnetic"}, "notes_on_the_results": {"notes": ["The plasma frequency is 2.45 eV in the ab plane and 2.75 along c, with a root mean square of 2.56. On their own k-mesh, these sums have 0.89 states per eV and atom at the Fermi level.", "The resistivity times λ is 17.8 × 10⁻¹⁶ Ω m² in the ab plane and 14.3 along c, with a harmonic mean of 16.5."]}, "run_times": {"this_property": ["r²SCAN single point with band energies, 6 runs (8 atoms, 700 k-points, spin-polarised): from 33 s (bands at 171 k-points) to 84 s (bands at 636 k-points) on 16 vCPUs, summing to 5.4 min.", "BoltzTraP2, band interpolation and Boltzmann transport, 3 runs (8 atoms, 12 bands): from 5 s (171 irreducible k-points) to 12 s (1,272 irreducible k-points) on 4 vCPUs (AMD EPYC), summing to 23 s.", "Together these used 88 vCPU-minutes."]}}